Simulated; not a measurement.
{"property": "adsorption energy", "adsorbate": "EtOH", "adsorbate_name": "ethanol", "adsorbate_formula": "C2H6O", "surface": "bare Ir(111)", "series": ["Adsorption of water and the alcohols, ROH, on bare Ir(111), changing the group R", "Adsorption of ethyl compounds, EtX, on bare Ir(111), changing the head group X", "Adsorption of EtOH on the close-packed faces of bare metals, changing the metal"], "definition": "The energy of the slab with one adsorbate, less those of the relaxed clean slab and the free adsorbate, so that a negative one means binding. It has no zero-point, thermal or spin–orbit term.", "method": "Plane-wave PAW DFT, with a dipole correction and Gaussian smearing of 0.2 eV, extrapolated to none. r²SCAN+rVV10 relaxed the slabs at a cutoff of 570 eV with a shifted 2×2 mesh, and their energies are single points with a shifted 3×3 mesh. rev-vdW-DF2 and vdW-DF2 each relaxed the lowest structure and its references again, with no search of its own (so a looser form may be lower in it) and with the slab scaled to its own lattice, at 510 eV (570 for vdW-DF2). The free adsorbate is in a box, at Γ with 0.01 eV of smearing, relaxed from a conformer that the learned potential OrbMol chose. The DFT code's cutoffs are the middle of a smooth edge, and its single points have its search for lower electronic states. The slab's runs have no spin.", "slab": "The slab was cut from the bulk crystal, with 4 atomic layers. The lowest 2 are held at the bulk's places. Its cell has 64 Ir, and one adsorbate on one side, which is 0.98 per nm².", "search": "The learned potential PET-MAD with D3 and another learned potential proposed poses from 240 starts and 48 further moves. DFT took a few steps in 10 trials, and went on to relax 5. The search was for the whole molecule, and didn't look for its reactions, whose products may lie much lower. Starts were put in contact, so a barrier may lie between the gas and a structure here.", "known_errors": "Against 16 measured energies of NH₃ and small organic molecules on Cu, Ag, Au and Pt, r²SCAN+rVV10 failed our check. It missed them by 0.22 eV on average (31% of their mean), always binding too strongly, and changes between like cases by 0.22 eV (42%). The other methods' errors in the energies were 11% in rev-vdW-DF2, 34% in vdW-DF2 and 55% in RPBE (4 cases). Against the RPA on its own structures, on Cu, Ru, Mo and TiN, r²SCAN+rVV10 bound molecules more strongly by 0.42 eV on average (44%, in 38 cases), and atoms and radicals by 0.45 eV (12%, in 17). rev-vdW-DF2 did so by 21% and 13%. In 70 random cases, two searches that were at least as thorough as this one differed by over 0.05 eV in five (by up to 1.2 eV, or about 50%), and in a sixth only one of them found a minimum with the molecule whole. So a lower structure is missed in a few per cent or more. In 25 cases, 1.3 to 2 times the area moved the energy by 0.02 eV on average (1%), and 0.19 at most. On ten metallic faces two more held layers moved CO's and O's energies by 0.06 eV on average (2%), and by 0.13 at most. ", "adsorption_energy_eV": {"r²SCAN+rVV10": -0.94, "rev-vdW-DF2": -0.75, "vdW-DF2": -0.55}, "agreement": "The 3 functionals agree on the sign. They span 0.39 eV, or 41% of r²SCAN+rVV10's value.", "log10_of_the_desorption_rate_per_s": {"about": "Only an estimate, which takes the binding energy for the barrier. Its prefactor of 1e16 per second is assumed, and could be off by two or three powers of ten. Each 0.1 eV of error in the energy is about another, and r²SCAN+rVV10 mostly binds too strongly, so the true rate is probably higher, and may lie outside the range. A reaction may come first.", "150 °C": {"r²SCAN+rVV10": 5, "range_over_the_functionals": [5, 9]}, "300 °C": {"r²SCAN+rVV10": 8, "range_over_the_functionals": [8, 11]}}, "in_r²SCAN+rVV10": {"geometry": {"about": "A bond here is a distance within 0.4 Å of the sum of two covalent radii, or 0.3 Å with H.", "binding": "Its O is bonded to 1 Ir of the surface.", "bonds_to_the_surface": {"adsorbate O (which had bonds to 1 C and 1 H) to surface Ir": {"ang": [2.24], "bond_index_ICOBI": [0.23]}}, "height_of_its_lowest_O_over_the_outermost_Ir_ang": 2.29, "its_most_changed_bonds_free_and_adsorbed_ang": {"C–O": [[1.426, 1.458]], "O–H": [[0.96, 0.97]]}, "angles_free_and_adsorbed_deg": {"at its bonded O": [[108.3], [109.0]]}, "largest_move_in_the_slab_but_for_H_ang": {"Ir": 0.05}, "shortest_distance_to_its_periodic_images_ang": 7.26}, "parts_of_the_energy_eV": {"straining_the_slab": 0.04, "straining_the_adsorbate": 0.04, "joining_the_two_in_those_shapes": -1.02}, "rVV10's_term_within_the_whole_eV": -0.36, "bader_charges_e": {"net_on_the_adsorbate's_atoms": 0.09, "at_its_closest_bonds_before_and_after": {"adsorbate O (which had bonds to 1 C and 1 H)": [-1.11, -1.09], "surface Ir": [-0.07, 0.12]}}, "dipole_of_the_free_adsorbate_debye": 1.54, "work_function_clean_and_covered_eV": [5.63, 4.62], "d_band_centre_of_the_clean_site_from_the_fermi_level_eV": {"Ir": -2.32}, "structure": {"about": "In Å, from the slab's nearest atom, with z along the outward normal.", "cell_ang": [[10.844, 0.0, 0.0], [-5.422, 9.391, 0.0], [0.0, 0.0, 28.0]], "adsorbate": ["C -1.95 0.12 3.37", "C -0.68 0.85 3.07", "O 0.17 0.01 2.24", "H -1.75 -0.83 3.87", "H -2.52 -0.09 2.45", "H -2.59 0.73 4.02", "H -0.87 1.80 2.54", "H -0.11 1.07 3.98", "H 1.08 0.33 2.29"], "nearest_atoms_of_the_slab": ["Ir 0.00 0.00 0.00", "Ir -2.73 0.00 -0.06", "Ir -1.36 2.37 -0.06", "Ir 2.74 0.00 -0.06", "Ir 1.37 2.37 -0.06", "Ir 1.37 -2.36 -0.06", "Ir -1.36 -2.36 -0.06", "Ir -4.06 -2.35 -0.06", "Ir -4.06 2.36 -0.06", "Ir -5.42 0.00 -0.06"]}}, "as_the_other_functionals_relaxed_it": {"rev-vdW-DF2": {"lattice_longer_by_percent": 0.6, "bond_from_its_O_to_Ir_ang": 2.28}, "vdW-DF2": {"lattice_longer_by_percent": 4.0, "bond_from_its_O_to_Ir_ang": 2.43}}, "orbital_levels_from_the_vacuum_eV": {"about": "An empty level within 1.2 eV of the vacuum is left out.", "r²SCAN+rVV10": {"free_adsorbate": {"highest_filled": -6.51}}}, "runs_below": "They are those on the slab with its adsorbate, and any that ran out of memory. The references' had like inputs, and are left out with their warnings. The first steps were stopped after six on purpose, which the DFT code can call a failure.", "run_times": ["relaxations with a learned potential, and not DFT (73 atoms): 27 s on one shared H100.", "search for poses with the learned potential PET-MAD-S 1.6.0 and D3 (73 atoms): 1,025 s on 16 vCPUs (AMD EPYC).", "r²SCAN+rVV10 first steps from several poses in the DFT code, 3 runs (73 atoms): 578 to 1,194 s each on 8 vCPUs (AMD EPYC).", "r²SCAN+rVV10 relaxation, 5 runs (73 atoms): 122 to 1,097 s each on 8 vCPUs (AMD EPYC).", "r²SCAN+rVV10 single point, 3 runs (73 atoms): 440 to 781 s each on 8 vCPUs (AMD EPYC).", "rev-vdW-DF2 relaxation (73 atoms): 171 s on 8 vCPUs (Intel Xeon).", "rev-vdW-DF2 single point (73 atoms): 126 s on 8 vCPUs (AMD EPYC).", "vdW-DF2 relaxation (73 atoms): 430 s on 8 vCPUs (AMD EPYC).", "vdW-DF2 single point (73 atoms): 146 s on 8 vCPUs (AMD EPYC)."]}